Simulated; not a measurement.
{"formula": "Rb2SeOF4", "space_group": "Cmcm", "property": "electric field gradients and quadrupole couplings", "method": {"name": "r²SCAN", "program": "dft", "known_error": "In our tests on 74 crystals, 83 quadrupole couplings of various elements lay typically 10% from the measured ones, and within 25% four times in five, though small ones can be far off."}, "notes": ["The gradients are for atoms at rest. Vzz is the tensor's principal value of largest size. A coupling is the size of eQVzz/h, for the isotope's tabulated quadrupole moment Q (Stone, IAEA, INDC(NDS)-0833, 2021). A site's number counts its element's sites in the structure's order.", "The remaining notes are on the crystal's structure and ground state.", "The gap of a halide in r²SCAN is typically 25 to 35% too narrow, by our tests."], "structure": {"cell": {"a": 6.222, "b": 13.742, "c": 6.782}, "sites": [["Rb", "4c", 0, 0.0468, 0.25], ["Rb", "4c", 0, 0.7393, 0.25], ["Se", "4c", 0, 0.3823, 0.25], ["O", "4c", 0, 0.2651, 0.25], ["F", "16h", 0.23, 0.388, 0.0462]], "relaxed_in": "r²SCAN", "starting_structure": "a guess, made by putting other elements into another crystal's structure, and relaxing or resizing it with learned potentials"}, "values": {"sites": {"Rb1": {"Vzz_1e21_V_per_m2": -0.7, "asymmetry": 0.72, "Vzz_axis": "along c", "isotope": "87Rb", "quadrupole_coupling_size_MHz": 2.27, "highest_NQR_line_MHz": 1.23}, "Rb2": {"Vzz_1e21_V_per_m2": 1.71, "asymmetry": 0.51, "Vzz_axis": "along b", "isotope": "87Rb", "quadrupole_coupling_size_MHz": 5.53, "highest_NQR_line_MHz": 2.88}, "Se": {"Vzz_1e21_V_per_m2": -51.6, "asymmetry": 0.01}, "O": {"Vzz_1e21_V_per_m2": 14.6, "asymmetry": 0.04, "isotope": "17O", "quadrupole_coupling_size_MHz": 9.04, "highest_NQR_line_MHz": 2.71}, "F": {"Vzz_1e21_V_per_m2": 11.6, "asymmetry": 0.19}}}, "ground_state": {"method": "r²SCAN", "program": "dft", "energy_above_hull_meV_per_atom": 0, "magnetic_order": "none"}, "run_times": {"this_property": ["r²SCAN single point with electric field gradients (16 atoms, 144 k-points): 36 s on 4 vCPUs (Intel Xeon)."]}}